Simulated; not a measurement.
{"formula": "LaZnAsO", "space_group": "P4/nmm", "property": "shifts of the vibrations at Γ with pressure", "method": {"name": "harmonic modes at Γ, from force constants by perturbation theory in r²SCAN, in cells with 2% less and more volume, with the shape and atoms relaxed", "program": "The DFT code, with our own scripts for the modes and their slopes", "known_error": "In our tests on 14 insulators without moments, half of 62 measured slopes, all under 10 cm⁻¹ per GPa, were met within 0.4, and nine in ten within 1.1."}, "notes": ["A Grüneisen parameter is −d ln ν/d ln V, and a slope is that times the frequency over the bulk modulus, both at zero pressure and 0 K.", "In our tests, two codes' Grüneisen parameters differed by up to 0.15 for lines above 170 cm⁻¹, and mostly by up to 0.4 for those from 90 to 150, and none under 90 was compared. For a line near 90 cm⁻¹ that pressure softens fast, they were −5.9 and −4.4.", "Polar modes are taken at their transverse frequencies."], "values": {"highest_mode_slope_cm-1_per_GPa": 3.7, "highest_mode_gruneisen_parameter": 0.63, "least_gruneisen_parameter_of_modes_from_50_cm-1": 0.63, "modes": [{"frequency_cm-1": 60, "symmetry": "Eu", "allowed_in": "infrared", "gruneisen_parameter": 4.5, "slope_cm-1_per_GPa": 3.7, "kinetic_energy_and_motion": "La 43%, Zn 36%, As 18%"}, {"frequency_cm-1": 85, "symmetry": "A2u", "allowed_in": "infrared", "gruneisen_parameter": 2.9, "slope_cm-1_per_GPa": 3.3, "kinetic_energy_and_motion": "La 46%, As 34%, Zn 18%"}, {"frequency_cm-1": 88, "symmetry": "Eg", "allowed_in": "Raman", "gruneisen_parameter": 0.8, "slope_cm-1_per_GPa": 1.0, "kinetic_energy_and_motion": "As 58%, Zn 34%"}, {"frequency_cm-1": 120, "symmetry": "Eg", "allowed_in": "Raman", "gruneisen_parameter": 1.4, "slope_cm-1_per_GPa": 2.3, "kinetic_energy_and_motion": "La 92%"}, {"frequency_cm-1": 126, "symmetry": "B1g", "allowed_in": "Raman", "gruneisen_parameter": 1.7, "slope_cm-1_per_GPa": 3.0, "kinetic_energy_and_motion": "Zn 100%"}, {"frequency_cm-1": 148, "symmetry": "Eu", "allowed_in": "infrared", "gruneisen_parameter": 2.0, "slope_cm-1_per_GPa": 4.1, "kinetic_energy_and_motion": "As 57%, Zn 42%"}, {"frequency_cm-1": 179, "symmetry": "Eg", "allowed_in": "Raman", "gruneisen_parameter": 1.8, "slope_cm-1_per_GPa": 4.4, "kinetic_energy_and_motion": "Zn 60%, As 39%"}, {"frequency_cm-1": 181, "symmetry": "A1g", "allowed_in": "Raman", "gruneisen_parameter": 0.87, "slope_cm-1_per_GPa": 2.1, "kinetic_energy_and_motion": "As 53%, La 47%"}, {"frequency_cm-1": 198, "symmetry": "A1g", "allowed_in": "Raman", "gruneisen_parameter": 0.86, "slope_cm-1_per_GPa": 2.3, "kinetic_energy_and_motion": "La 53%, As 47%"}, {"frequency_cm-1": 217, "symmetry": "A2u", "allowed_in": "infrared", "gruneisen_parameter": 0.98, "slope_cm-1_per_GPa": 2.9, "kinetic_energy_and_motion": "Zn 59%, As 38%"}, {"frequency_cm-1": 296, "symmetry": "Eu", "allowed_in": "infrared", "gruneisen_parameter": 1.29, "slope_cm-1_per_GPa": 5.2, "kinetic_energy_and_motion": "O 91%; stretches La–O"}, {"frequency_cm-1": 297, "symmetry": "B1g", "allowed_in": "Raman", "gruneisen_parameter": 0.85, "slope_cm-1_per_GPa": 3.5, "kinetic_energy_and_motion": "O 100%; stretches La–O"}, {"frequency_cm-1": 426, "symmetry": "Eg", "allowed_in": "Raman", "gruneisen_parameter": 0.87, "slope_cm-1_per_GPa": 5.0, "kinetic_energy_and_motion": "O 100%; stretches La–O"}, {"frequency_cm-1": 428, "symmetry": "A2u", "allowed_in": "infrared", "gruneisen_parameter": 0.63, "slope_cm-1_per_GPa": 3.7, "kinetic_energy_and_motion": "O 90%; stretches La–O"}], "bulk_modulus_GPa": 73, "percent_change_of_axes_for_1_percent_of_volume": {"a": 0.24, "c": 0.51}}, "structure": {"origin_choice": 2, "cell": {"a": 4.09, "c": 9.109}, "sites": [["La", "2c", 0.25, 0.25, 0.3662], ["Zn", "2a", 0.75, 0.25, 0], ["As", "2c", 0.25, 0.25, 0.8314], ["O", "2b", 0.75, 0.25, 0.5]], "relaxed_in": "r²SCAN", "starting_structure": "a calculated one from the Materials Project"}, "ground_state": {"method": "r²SCAN", "program": "dft", "energy_above_hull_meV_per_atom": 0, "magnetic_order": "none"}, "notes_on_the_results": {"notes": ["A separate calculation of its harmonic spectrum, by frozen waves, found no imaginary mode at its own wavevectors.", "The remaining notes are on the crystal's structure and ground state.", "At its size, the gap in r²SCAN is typically 20 to 40% too narrow, by our tests, and can be under half the real one."]}, "run_times": {"this_property": ["r²SCAN relaxation in a fixed cell, 5 runs (8 atoms, 256 k-points): from 12 s (1 step) to 24 s (3 steps) on 4 vCPUs (AMD EPYC), summing to 93 s.", "r²SCAN DFPT Γ-point phonons with their ground state, 4 runs (8 atoms): from 19 s (144 k-points) to 50 s (576 k-points) on 16 vCPUs (AMD EPYC), summing to 2.6 min.", "Together these used 48 vCPU-minutes."]}}